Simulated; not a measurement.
{"fragment": "PO", "formula": "PO", "face": "Ir(111)", "about": "Part of a network of reactions for the thermal atomic layer deposition of Ir on itself. The slab was cut from the crystal at rev-vdW-DF2's lattice (a = 3.859 Å), and is 11.1 Å thick, with its lowest 67% of atoms held. In rev-vdW-DF2's tests of this slab with Cl, CO and an adatom, a finer k-mesh than the energies' moved an energy of adsorption by up to 0.02 eV (1.0%), a wider cell (where the site was the same) by 0.05 eV (2.3%), and more held layers by 0.06 eV (2.9%), where the percentages are of those energies' mean size.", "method": "Plane-wave PAW DFT. rev-vdW-DF2 made the structures and vibrations, from starts that learned potentials proposed, and r²SCAN+rVV10, optB88-vdW and RPBE are single points on those structures. optB88-vdW is close kin to rev-vdW-DF2, so their agreement shows little, and RPBE has no dispersion, so it binds large fragments too weakly. A star marks what is adsorbed. Each fragment is alone in its cell on a clean face, where a film that grows is crowded and rough. Energies are electronic, with no zero-point energy unless they say so. The slab is Ir96, with its lowest 64 atoms held, in a cell of 1.03 nm² by 27.5 Å, with a dipole correction. Its k-mesh is 2×2 shifted for structures and 3×3 shifted for energies, which are extrapolated from a Gaussian smearing of 0.2 eV. Each energy had a search for lower electronic states. rev-vdW-DF2's also tested for a magnet, and the other methods have spin only where it found one. Free molecules and solids were relaxed in rev-vdW-DF2 too, in cells and meshes of their own, and each method has one cutoff for them and the slab. Atoms count as bonded within 1.22 times the sum of their covalent radii plus 0.1 Å, and hollows of different stacking aren't told apart. Wavenumbers are with the slab held still, so by the reduced mass the stretch of a bond to one of its atoms is too low, by up to about half where that atom is much the lighter.", "search": "The learned potential PET-MAD relaxed 40 starts, which were made by docking it at random sites. It then tried 16 changes to the lowest. Another learned potential relaxed 48 more starts. DFT relaxed 2 of the proposed structures.", "known_errors": ["Against 9 binding energies of H, O and small molecules on Ru, Rh and Ir, derived from measurements, the mean absolute error was 0.33 eV (29% of the mean size) in rev-vdW-DF2, 0.49 (43%) in r²SCAN+rVV10, 0.33 (29%) in optB88-vdW and 0.29 (25%) in RPBE. In rev-vdW-DF2, all of them were too strong. RPBE's error is mostly that of NH₃ and two alkanes, which it binds too weakly or not at all. In rev-vdW-DF2, 7 differences between them of over 0.2 eV (0.61 on average) were 25% off, and 100% had the right sign. So rev-vdW-DF2 missed our pass mark (0.2 eV and 25%, with differences under 50% off and 85% right in sign). Trends between faces are barely tested. No measured case had a halogen, a precursor or a large ligand, or was on Mo or a compound.", "No measured case had B, Si, P, a bare cluster or a C–C scission, and the error in an energy of formation grows with each atom.", "A random 75 early fragments were searched again, about three times as hard and from another seed. In rev-vdW-DF2 that found a state over 0.1 eV lower (3% of a mean formation energy) in 6 of them, by at most 0.8 eV. The larger ones among them had had about 50 to 65 starts on PET-MAD, where later ones have 112."], "formation_energy_eV": {"reaction": "H2O(g) + PH3(g) → PO* + 2.5 H2(g)", "rev-vdW-DF2": -2.22, "r²SCAN+rVV10": -2.45, "optB88-vdW": -2.18, "RPBE": -1.65, "range": "0.80 eV, 38% of their mean size (0.27 eV without RPBE)", "signs": "agree"}, "in_rev-vdW-DF2": {"bonded": "P to 3 Ir", "bonds_to_the_slab_Å": {"P2–Ir(s)": [2.29, 2.3, 2.3]}, "own_bonds_Å": {"O1–P2": 1.48}, "bader_charge_e": 0.12, "bader_charges_e": {"O1": -1.28, "P2": 1.4}, "work_function_eV": {"clean": 5.75, "with_it": 6.35}, "d_band_centre_of_the_bonded_atoms_when_clean_eV": -2.13, "largest_move_of_a_slab_atom_Å": 0.12, "wavenumbers_cm-1": "133 134 247 252 312 1213", "poses_and_their_eV_above_it_on_the_structures_mesh": [["P to 3 Ir", 0.0], ["P to 3 Ir", 0.12]], "structure_Å": "O1 0.00 0.00 3.16; P2 0.00 0.00 1.68; Ir(s) -1.44 -0.81 0.08; Ir(s) 1.43 -0.82 0.08; Ir(s) -0.02 1.65 0.08"}, "run_times": ["a search for a fragment's poses with the learned potential PET-MAD (98 atoms): 185 s on 16 vCPUs (AMD EPYC).", "relaxations with a learned potential, and not DFT (98 atoms): 5 s on one shared H100.", "rev-vdW-DF2 relaxation of a slab, 3 runs (96 to 98 atoms): 58 to 179 s each on 16 vCPUs (AMD EPYC, Intel Xeon).", "rev-vdW-DF2 single point on a slab, with a search for lower electronic states, 3 runs (96 to 98 atoms): 30 to 722 s each on 16 vCPUs (AMD EPYC).", "r²SCAN+rVV10 single point on a slab, with a search for lower electronic states, 2 runs (96 to 98 atoms): 206 to 467 s each on 16 vCPUs (AMD EPYC).", "optB88-vdW single point on a slab, with a search for lower electronic states, 2 runs (96 to 98 atoms): 52 to 77 s each on 16 vCPUs (AMD EPYC).", "RPBE single point on a slab, with a search for lower electronic states, 2 runs (96 to 98 atoms): 39 to 85 s each on 16 vCPUs (AMD EPYC).", "rev-vdW-DF2 force constants of an adsorbate by finite differences in the DFT code (98 atoms): 332 s on 16 vCPUs (AMD EPYC)."]}